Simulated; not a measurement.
{"formula": "BaAgAuGeSe4", "space_group": "C2", "property": "relaxed structure and formation energy", "method": {"name": "r²SCAN+rVV10", "program": "dft", "known_error": "On compounds with a large volume per atom in our tests, it missed measured formation enthalpies by 0.06 eV per atom and volumes by 1.7% on average. Its competing phases and elements may have used any of our builds. Put on one zero, their energies agreed within 0.13 meV per atom in nine of ten, but about one magnetic run in fifty ended in another state."}, "notes": ["A learned potential took the relaxation's first steps, and DFT finished it. No distortion of lower symmetry was looked for, except any that an order of spins or orbitals brings, so the crystal may be unstable against one.", "The values with spin–orbit coupling rest on a further run, with no atom moved. All the others leave it out.", "The hull is built from a list of measured and predicted phases of these elements, in the same method. Most of those were relaxed by a learned potential and then loosely by DFT, which in a few left the potential's cell as it was.", "In our tests the cohesive energies of 22 transition metals missed by 0.4 eV per atom on average, and a compound carries its elements' errors in proportion.", "A label such as Se1 counts that element's sites, in the structure's order.", "Our list of phases has no other structure of this formula, so none was compared.", "r²SCAN+rVV10 puts Cu's and Ag's filled d levels too high, so such a compound's gap is typically 0.6 to 1.1 eV too narrow, and can close."], "caution": "Some of these results are doubtful; see the notes after them.", "values": {"formation_energy_eV_per_atom": -0.805, "energy_above_hull_meV_per_atom": 9, "cohesive_energy_eV_per_atom": 3.81, "band_gap_eV": 0.37, "gap_is_direct": true, "least_direct_gap_eV": 0.37, "density_g_per_cm3": 6.39, "volume_Å3_per_atom": 26.97, "magnetic_order": "none", "formation_energy_with_spin_orbit_eV_per_atom": -0.797, "band_gap_with_spin_orbit_eV": 0.36, "least_direct_gap_with_spin_orbit_eV": 0.36, "dimensions_of_bonding": 3, "is_polar": true, "nearest_neighbours_Å": {"Ge–Se": 2.35, "Au–Se": 2.46, "Ag–Se": 2.57, "Ba–Se": 3.36}, "neighbours": {"Ag": "4 Se (2 at 2.57 and 2 at 3.00 Å, the nearest two 176° apart) and 1 Au at 2.88 Å [AgSe₄, with angles of 86, 96, 127 and 176°]", "Ba": "8 Se at 3.36 to 3.51 Å [BaSe₈ triangular dodecahedron]", "Au": "4 Se (2 at 2.46 and 2 at 3.09 Å, the nearest two 178° apart) and 1 Ag at 2.88 Å [AuSe₄, with angles of 89, 92, 127 and 178°]", "Ge": "4 Se (2 at 2.35 and 2 at 2.39 Å) [GeSe₄ tetrahedron]", "Se1": "1 Ge at 2.39 Å, 1 Au at 2.46 Å (Ge–Se–Au 100°), 1 Ag at 3.00 Å and 2 Ba at 3.45 and 3.51 Å", "Se2": "1 Ge at 2.35 Å, 1 Ag at 2.57 Å (Ge–Se–Ag 99°), 1 Au at 3.09 Å and 2 Ba at 3.36 and 3.38 Å"}, "shortest_distances_of_other_pairs_Å": {"Au–Ge": 3.73, "Ag–Ge": 3.74}, "lowest_mixture_of_other_formulas": [{"formula": "BaAg2GeSe4", "space_group": "I222", "share_of_atoms": 0.429, "formation_energy_eV_per_atom": -0.84, "structure_is_from": "the Materials Project"}, {"formula": "BaGeSe3", "space_group": "P2_1/c", "share_of_atoms": 0.357, "formation_energy_eV_per_atom": -1.222, "structure_is_by_analogy": true}, {"formula": "AuSe", "space_group": "C2/m", "share_of_atoms": 0.143, "formation_energy_eV_per_atom": -0.088, "structure_is_from": "the Materials Project"}, {"formula": "AgAu3", "space_group": "Pm-3m", "share_of_atoms": 0.071, "formation_energy_eV_per_atom": -0.059, "structure_is_from": "the Materials Project"}], "energy_above_that_mixture_meV_per_atom": 9}, "structure": {"cell": {"a": 9.983, "b": 8.336, "c": 6.89, "beta": 131.18}, "sites": [["Ag", "2a", 0, 0, 0], ["Ba", "2b", 0, 0.6793, 0.5], ["Au", "2a", 0, 0.3456, 0], ["Ge", "2b", 0, 0.175, 0.5], ["Se", "4c", 0.1827, 0.3394, 0.8778], ["Se", "4c", 0.1869, 0.0111, 0.4899]], "relaxed_in": "r²SCAN+rVV10", "before_relaxation": {"source": "a calculated one from the Open Quantum Materials Database", "space_group": "C2", "cell": {"a": 10.245, "b": 8.484, "c": 6.917, "beta": 130.02}, "sites": [["Ag", "2a", 0, 0, 0], ["Ba", "2b", 0, 0.6756, 0.5], ["Au", "2a", 0, 0.3492, 0], ["Ge", "2b", 0, 0.1725, 0.5], ["Se", "4c", 0.1768, 0.3405, 0.8716], ["Se", "4c", 0.1801, 0.0068, 0.4811]]}}, "notes_on_the_results": {"notes": ["With a gap as narrow as this crystal's, r²SCAN+rVV10 can put the wrong valley lowest, as it does in Ge.", "Through its 4 Se, Ag shares edges with 4 Ba, and corners with 4 Au and 4 Ge. Through its 8 Se, Ba shares edges with 4 Ag, 4 Au and 2 Ge, and corners with 8 Ba and 4 Ge. Through its 4 Se, Au shares edges with 4 Ba, and corners with 4 Ag and 4 Ge. Through its 4 Se, Ge shares edges with 2 Ba, and corners with 4 Ag, 4 Ba and 4 Au.", "The formation energy is relative to fcc Ag, bcc Ba, fcc Au, diamond Ge and trigonal Se.", "No moments survive from a start with parallel spins.", "The band gap is direct, at the zone-boundary point k = (0, 1, 0). Here k is in the reciprocal axes of the conventional cell.", "Spin–orbit coupling changes the gap by at most a third, and on average narrows the direct gaps by under a third of the least one, so the bands are taken not to be inverted by it."]}, "run_times": {"relaxation_and_ground_state": ["The learned potential PET-MAD, first guess at the structure, which DFT may not use (8 atoms): 12 s on 4 vCPUs (AMD EPYC).", "r²SCAN+rVV10 single point, 4 runs (8 atoms): from 20 s (60 k-points) to 37 s (180 k-points) on 4 vCPUs (AMD EPYC), summing to 2.0 min.", "r²SCAN+rVV10 relaxation (8 atoms, 100 k-points, 7 steps): 14 s on 16 vCPUs (AMD EPYC).", "r²SCAN+rVV10 single point with band energies (8 atoms, 96 k-points, bands at 150 k-points): 22 s on 16 vCPUs (AMD EPYC).", "r²SCAN+rVV10 single point with band energies (8 atoms, 96 k-points, bands at 5 k-points): 19 s on 4 vCPUs (AMD EPYC).", "r²SCAN+rVV10+SOC single point with band energies, 2 runs (8 atoms, 60 k-points): 20 s (bands at 10 k-points) and 31 s (with a search for the band edges over many further k-points) on 16 vCPUs (AMD EPYC).", "Together these used 33 vCPU-minutes."]}}